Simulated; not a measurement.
{"molecule": "CF3OCHF2", "what": "The cross section and rate for the ionisation of difluoromethyl trifluoromethyl ether by electrons, with its polarisability, in the gas", "formula": "C2HF5O", "smiles": "FC(F)OC(F)(F)F", "about": "Each species is calculated as one molecule in vacuum, in its lowest form found. Molecules are chosen to fill series, and some have never been made.", "series": ["The ions of fluorinated dimethyl ethers, in the gas"], "method": {"structure": "The lowest form found of the neutral, a singlet, from starts that the learned potential OrbMol-v2 proposed. It was relaxed in ωB97X-D3(BJ), in PySCF.", "cross_section": "The binary-encounter-Bethe (BEB) model of Kim and Rudd (Phys. Rev. A 50, 3954), a formula with no fitted constant, on the binding and kinetic energies of Hartree–Fock orbitals from PySCF 2.15.1. Those are in def2-TZVP. The level with the largest share (74%) of the orbital that ωB97X-D3(BJ)'s ion lacks is moved to ωB97M-V's vertical ionisation energy, as is any that lies above that, and the others keep Hartree–Fock's energies, which are often too deep. The rates depend strongly on those levels, so they're rougher than the peak. It's the total over all the ions that a collision gives, but leaves out excitation followed by autoionisation. Orbitals of like energies are listed together.", "on_G₀W₀'s_levels": "The same sum, on ωB97X-D3(BJ)'s orbitals in that basis, with their binding energies from PySCF's G₀W₀ (density-fitted, by analytic continuation), and with no level moved. Each estimates a band of the photoelectron spectrum, without spin–orbit coupling, though beyond about 20 eV a real band often breaks up into satellites. Levels that DFT puts deeper than 40 eV only keep DFT's energies, and are marked so. A level's make-up is Löwdin's, in the free atoms' orbitals.", "dipole_and_polarisability": "ωB97M-V without its VV10 term, in PySCF, with all electrons in x2c-TZVPPall and diffuse functions. The polarisability is the electronic part alone, from the dipole in small static fields."}, "checks_against_measurements": ["On 13 measured peak cross sections of main-group molecules (etchants, CO2 and halides of Si, Ga, Ge and Sn), BEB on Hartree–Fock's levels is off by a mean of 1.54 Å² (20.6%), and it misses the limits that were set beforehand (20% in values, 50% in their differences, and 85% of those with the right sign). Its mean signed error is -9.8%, and its largest is 3.71 Å². Its differences between related molecules are 38% off, and 10 of the 11 that are clearly not zero have the right sign. On those 13, BEB on G₀W₀'s levels is off by 22.7%, and misses the limits too. On 7 more (alcohols, oxides of nitrogen and C2H2), which are too few to judge, the two are off by 12.5% and 20.6%, or 16.1% and 19.5% with a rough value for SiMe4.", "The rates, and the cross sections away from the peak, aren't checked.", "On 240 measured photoelectron bands up to 20 eV, of 50 small closed-shell molecules with no metal (matched in order), G₀W₀ is off by a mean of 0.24 eV (1.6%) and at most 1.0 eV, which passes the limit of 3% that was set beforehand. On 58 measured first bands of closed shells, many with heavy atoms, G₀W₀ is off by a mean of 0.15 eV (1.3%) and at most 0.5 eV, which passes the limit of 3% that was set beforehand. Radicals' aren't checked.", "On 16 measured polarisabilities (of hydrides, halides, three metallocenes and OsO4), ωB97M-V is off by a mean of 0.31 Å³ (3.6%), which passes the limit of 6% that was set beforehand, as do its trends. Its mean signed error is -2.2%, and its largest is 0.93 Å³. Its differences between related molecules are 11% off, and 23 of the 23 that are clearly not zero have the right sign."], "vertical_ionisation_energy_eV": {"ωB97M-V": 13.65, "PBE0-D3(BJ)": 13.42, "r²SCAN-D4": 13.0, "B2GP-PLYP-D3(BJ)": 13.88, "CCSD(T)": 13.89}, "Hartree–Fock_orbitals_[binding_eV,kinetic_eV,electrons]": [[15.9, 68.5, 2, "moved to the ionisation energy"], [16.2, 73.5, 2], [17.9, 82.9, 2], [18.3, 88.7, 4], [18.6, 94.8, 2], [19.1, 88.6, 6], [20.3, 84.6, 4], [20.8, 80.2, 2], [22.2, 72.0, 4], [23.8, 73.5, 4], [24.2, 58.6, 2], [26.3, 75.3, 2], [28.4, 71.8, 2], [40.6, 76.9, 2], [45.2, 104.9, 6], [46.6, 93.2, 2], [48.3, 88.8, 2], [314.2, 436.5, 4], [562.3, 794.3, 2], [717.3, 1013.4, 10]], "BEB_cross_section_Å²": {"15 eV": 0.0522, "20 eV": 0.499, "30 eV": 2.86, "50 eV": 6.11, "70 eV": 7.68, "100 eV": 8.56, "200 eV": 8.18, "500 eV": 5.55, "1000 eV": 3.58}, "its_peak": {"eV": 125, "Å²": 8.7}, "BEB_rate_coefficient_for_Maxwellian_electrons_m³_per_s": {"kT = 2 eV": {"value": 1.1e-17, "with_the_methods'_highest_and_lowest_ionisation_energies": [1e-17, 1.5e-17]}, "kT = 3 eV": {"value": 2.1e-16, "with_the_methods'_highest_and_lowest_ionisation_energies": [2e-16, 2.4e-16]}, "kT = 5 eV": {"value": 2.8e-15, "with_the_methods'_highest_and_lowest_ionisation_energies": [2.8e-15, 3e-15]}, "kT = 10 eV": {"value": 2.8e-14, "with_the_methods'_highest_and_lowest_ionisation_energies": [2.8e-14, 2.9e-14]}}, "on_G₀W₀'s_levels": {"G₀W₀_levels_[binding_eV,kinetic_eV,electrons,make-up]": [[14.0, 79.5, 2, "65% O 2p, 31% F 2p"], [14.7, 73.0, 2, "47% F 2p, 28% O 2p"], [15.9, 89.9, 4, "82% F 2p"], [16.3, 93.1, 4, "94% F 2p"], [16.9, 87.5, 6, "92% F 2p"], [17.9, 84.5, 4, "96% F 2p"], [18.4, 79.6, 2, "73% F 2p"], [20.3, 73.0, 4, "66% F 2p"], [21.7, 75.2, 4, "66% F 2p"], [22.1, 57.6, 2, "35% F 2p, 32% C 2p"], [23.7, 78.1, 2, "50% F 2p"], [25.7, 73.4, 2, "28% O 2p, 25% F 2p"], [34.3, 78.9, 2, "54% O 2s, 26% C 2p"], [39.0, 105.2, 6, "81% F 2s"], [40.7, 86.5, 2, "63% F 2s, 24% C 2s", "DFT's"], [40.8, 91.3, 2, "68% F 2s"], [287.5, 435.9, 4, "100% C 1s", "DFT's"], [525.5, 793.7, 2, "100% O 1s", "DFT's"], [675.3, 1012.8, 10, "100% F 1s", "DFT's"]], "BEB_cross_section_Å²": {"15 eV": 0.0411, "20 eV": 1.01, "30 eV": 4.0, "50 eV": 7.67, "70 eV": 9.34, "100 eV": 10.2, "200 eV": 9.52, "500 eV": 6.37, "1000 eV": 4.08}, "its_peak": {"eV": 118, "Å²": 10.3}, "BEB_rate_coefficient_for_Maxwellian_electrons_m³_per_s": {"kT = 2 eV": 1.8e-17, "kT = 3 eV": 3.4e-16, "kT = 5 eV": 4.3e-15, "kT = 10 eV": 3.8e-14}, "agreement": "Its first level, at 14.03 eV, is 3% above ωB97M-V's vertical ionisation energy. Its peak is 18% above that on Hartree–Fock's levels, and its rate at kT = 3 eV is 66% above theirs."}, "in_ωB97M-V": {"dipole_moment_D": 1.3, "mean_polarisability_Å³": 5.4}, "atoms_in_ωB97X-D3(BJ)_Å": "F 0.000 0.000 0.000; C 1.006 -0.831 0.294; F 0.523 -2.084 0.298; O 1.943 -0.709 -0.729; C 3.253 -0.745 -0.362; F 3.983 -0.709 -1.461; F 3.578 0.303 0.411; F 3.552 -1.851 0.330; H 1.418 -0.593 1.278", "run_times": ["ωB97X-D3(BJ) relaxations of a neutral species, with its vibrations, and its single points in four functionals and with spin–orbit coupling, and its ions at that structure, its Hartree–Fock orbitals and its dipole in small fields, in PySCF (9 atoms): 399 s on 8 vCPUs (AMD EPYC).", "ωB97X-D3(BJ) single points of a neutral and its cation, with the neutral's Hartree–Fock orbitals and G0W0 levels, in PySCF (9 atoms): 66 s on 4 vCPUs (AMD EPYC)."]}